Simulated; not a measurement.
{"formula": "Ba(C2H2O4)(C2O4)·2H2O", "space_group": "C2/c", "property": "Seebeck coefficient against doping and temperature", "of": {"carriers": "electrons"}, "method": {"name": "Boltzmann equation at a constant relaxation time, on r²SCAN's bands with spin–orbit coupling and without rVV10", "program": "The DFT code and BoltzTraP2 26.3.1", "known_error": "In our only tests with gaps over 1 eV in r²SCAN, on three oxides and TiCoSb, whose gaps reach 2.2 eV, it fell short of all 14 measured coefficients, typically by a third. Our checks add no k-points between the lines that a note describes, so a value can occasionally be off by several times what they show, above all where many bands cross near an edge, as in a supercell."}, "notes": ["Each mass is that of one parabolic band with as many electrons and the same conductivity or Seebeck coefficient.", "While one sign of carrier conducts, the coefficient depends on how the relaxation time changes with energy, and not on its length. The second set of values has scattering in proportion to the density of states, which in doped crystals missed measurements by more, nearly always falling short, and sometimes had the wrong sign.", "The highest power factor is sought among the dopings of 10¹⁷ to 10²¹ per cm³ that give the coefficient the carriers' own sign, and leave the Fermi level within 0.5 eV of the gap.", "Doping only moves the Fermi level in the static crystal's bands, which is crude at 10²¹ per cm³. Phonon drag and polarons are left out, and whether the crystal can be so doped or so heated isn't calculated.", "The remaining notes are on the crystal's structure and ground state.", "The gap in r²SCAN+rVV10 is typically 20 to 30% too narrow, by our tests."], "caution": "Some of these results are doubtful; see the notes after them.", "structure": {"cell": {"a": 14.295, "b": 5.323, "c": 12.261, "beta": 116.15}, "sites": [["Ba", "4e", 0, 0.1613, 0.25], ["H", "8f", 0.1076, 0.0841, 0.0452], ["H", "8f", 0.1901, 0.2655, 0.8137], ["H", "8f", 0.2324, 0.0814, 0.7489], ["C", "8f", 0.0239, 0.3875, 0.9818], ["C", "8f", 0.2341, 0.1619, 0.5391], ["O", "8f", 0.0111, 0.3575, 0.8776], ["O", "8f", 0.0772, 0.2418, 0.0737], ["O", "8f", 0.1372, 0.1195, 0.4971], ["O", "8f", 0.1881, 0.0896, 0.7901], ["O", "8f", 0.197, 0.4233, 0.3646]], "relaxed_in": "r²SCAN+rVV10", "starting_structure": "a calculated one from the Materials Project"}, "values": {"net_doping_per_cm3": [1e+18, 1e+19, 1e+20, 1e+21], "seebeck_coefficient_microvolt_per_K": {"300 K": [-777, -578, -379, -174], "600 K": [-790, -591, -392, -186], "900 K": [-793, -594, -395, -189]}, "seebeck_coefficient_with_scattering_by_density_of_states_microvolt_per_K": {"300 K": [-793, -594, -395, -188], "600 K": [-798, -599, -400, -194], "900 K": [-798, -600, -401, -194]}, "seebeck_coefficient_by_axis_microvolt_per_K": {"best conducting": {"300 K": [-776, -578, -379, -172], "600 K": [-787, -588, -389, -183], "900 K": [-790, -591, -392, -185]}, "second": {"300 K": [-781, -582, -386, -214], "600 K": [-850, -652, -454, -252], "900 K": [-845, -646, -447, -242]}, "third": {"300 K": [-790, -592, -394, -200], "600 K": [-817, -618, -420, -218], "900 K": [-826, -627, -428, -226]}}, "conductivity_over_relaxation_time_1e18_per_ohm_m_s": {"300 K": [0.0022, 0.022, 0.22, 2.1], "600 K": [0.0016, 0.016, 0.16, 1.5], "900 K": [0.0012, 0.012, 0.12, 1.1]}, "conductivity_over_relaxation_time_by_axis_1e18_per_ohm_m_s": {"best conducting": {"300 K": [0.0063, 0.063, 0.63, 6.0], "600 K": [0.0045, 0.045, 0.45, 4.2], "900 K": [0.0033, 0.033, 0.33, 3.0]}, "second": {"300 K": [0.00016, 0.0016, 0.016, 0.14], "600 K": [0.00017, 0.0017, 0.017, 0.17], "900 K": [0.00016, 0.0016, 0.016, 0.16]}, "third": {"300 K": [9.1e-05, 0.00091, 0.009, 0.081], "600 K": [7.9e-05, 0.00079, 0.0078, 0.075], "900 K": [6.8e-05, 0.00068, 0.0068, 0.065]}}, "fermi_level_above_the_conduction_band_bottom_eV": {"300 K": [-0.19, -0.13, -0.07, 0.0], "600 K": [-0.41, -0.29, -0.17, -0.05], "900 K": [-0.64, -0.46, -0.29, -0.1]}, "conductivity_mass_in_electron_masses": {"300 K": [13, 13, 13, 14], "600 K": [18, 18, 18, 19], "900 K": [24, 24, 24, 26]}, "seebeck_mass_in_electron_masses": {"300 K": [9.0, 9.0, 8.8, 7.6], "600 K": [5.0, 5.0, 4.9, 4.2], "900 K": [3.4, 3.4, 3.3, 2.9]}, "highest_power_factor_over_relaxation_time_1e10_W_per_m_K2_s": {"300 K": 6.4, "600 K": 5.1, "900 K": 3.9}, "doping_at_that_power_factor_per_cm3": {"300 K": 8e+20, "600 K": 8e+20, "900 K": 9e+20}, "seebeck_coefficient_at_that_power_factor_microvolt_per_K": {"300 K": -192, "600 K": -204, "900 K": -203}, "gap_of_these_bands_eV": 3.76}, "ground_state": {"method": "r²SCAN+rVV10", "program": "dft", "energy_above_hull_meV_per_atom": 49, "magnetic_order": "none"}, "notes_on_the_results": {"notes": ["The electrons are so heavy that they may hop rather than move in bands, which the calculation assumes.", "The bands have a gap of 3.76 eV, against a gap of 3.76 eV without spin–orbit coupling.", "Within 0.3 eV of their bottom, the conduction bands have minima at the zone-boundary point k = (0.5, 0.5, −0.5) (one valley) and at the zone-boundary point k = (0.5, 0.5, 0) (one valley, 0.01 eV higher). Here k is in the reciprocal axes of the conventional cell. Valleys with a barrier of under 15 meV between them count as one. Where two bands cross, the interpolation can make the crossing look like a valley.", "The sums count the calculated bands' states within 1.2 eV of the band edges, with BoltzTraP2's limit on the Fermi function's argument (fd._FD_XMAX) set to 60. For the second set, our script finds the mean squared velocity at each energy in bins of 0.005 meV, on up to eight randomly shifted k-meshes.", "BoltzTraP2 interpolated the bands from 490 k-points that symmetry leaves distinct, and misses further points near the edges by about 1 meV. The crystal's lattice planes lie up to 11.0 Å apart, so each k-point near a band edge was put on a line of 16 across the zone, at right angles to those planes. As a check, the sums were repeated with lines of half as many, and with a Fourier series that is smoother from one line to the next, each time with other random shifts. That changes the given tables of Seebeck coefficients and conductivities by 4% or less, with a coefficient's size taken as at least 86 μV/K and at most 500.", "The values without an axis are for grains of all orientations side by side. In so low a symmetry the axes are the conductivity's principal ones, which are found anew at each doping and temperature. It can conduct under 5% as well along the second and along the third as it does at best, so the coefficient there is of little use."]}, "run_times": {"this_property": ["r²SCAN single point, 2 runs (42 atoms): 7 s (30 k-points) and 17 s (108 k-points) on 16 vCPUs (AMD EPYC).", "r²SCAN single point with band energies, 2 runs (42 atoms, 30 k-points): 10 s (bands at 12 k-points) and 20 s (bands at 64 k-points) on 16 vCPUs (AMD EPYC).", "r²SCAN+SOC single point with band energies, 2 runs (42 atoms, 30 k-points): 47 s (bands at 40 k-points) and 60 s (bands at 35 k-points) on 16 vCPUs (Intel Xeon).", "r²SCAN+SOC single point with band energies, 3 runs (42 atoms, 30 k-points): from 2.0 min to 4.1 min (both of those: bands at 154 k-points) on 16 vCPUs (Intel Xeon), summing to 8.9 min.", "BoltzTraP2, band interpolation and Boltzmann transport, 3 runs (42 atoms, 18 bands): from 31 s (490 irreducible k-points) to 33 s (250 irreducible k-points) on 4 vCPUs (AMD EPYC), summing to 96 s.", "BoltzTraP2, band interpolation and search for valleys (42 atoms, 18 bands, 35 irreducible k-points): 3 s on 4 vCPUs (AMD EPYC).", "Together these used 3.2 vCPU-hours."]}}